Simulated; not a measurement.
{"formula": "LiEuAs", "space_group": "Pnma", "property": "magnetic ground state among collinear orders", "method": {"name": "r²SCAN", "program": "dft", "known_error": "On compounds whose moments are Eu's in our tests, it told rightly whether a magnet has a net moment or is an antiferromagnet in 40 of 65, gave a net moment to 25 of the 51 antiferromagnets, and gave moments to all 6 that have no magnetic order. Its competing phases and elements may have used one too. Put on one zero, their energies agreed within 0.13 meV per atom in nine of ten, but about one magnetic run in fifty ended in another state."}, "notes": ["The moments are spins alone, and a site's is that within a sphere whose radius is about 0.4 of its atom's shortest bond.", "The polarisation is averaged over about 0.1 eV.", "r²SCAN can make the volume of a compound of divalent Eu 5% too small.", "r²SCAN can choose the wrong magnetic order in a metal."], "caution": "Some of these results are doubtful; see the notes after them.", "structure": {"cell": {"a": 7.44, "b": 4.443, "c": 7.951}, "sites": [["Li", "4c", 0.1569, 0.25, 0.072], ["Eu", "4c", 0.0095, 0.25, 0.7042], ["As", "4c", 0.2736, 0.25, 0.4039]], "relaxed_in": "r²SCAN", "starting_structure": "a calculated one from the Materials Project"}, "values": {"magnetic_order": "ferromagnetic", "kind_of_order_is_decided_in_this_method": true, "net_moment_μB_per_formula_unit": 7.0, "magnetisation_T": 1.24, "site_moments_μB": {"Eu": 6.86, "As": -0.08}, "spin_polarisation_at_fermi_level_percent": 100, "whole_band_gap_of_the_insulating_spin_eV": 1.53, "list_of_orders": [{"order": "parallel spins", "energy_meV_per_magnetic_atom": 0}, {"order": "spins opposed in none of the Eu–Eu pairs at 3.79 Å, 1/4 at 3.94 Å and 1/4 at 5.20 Å", "energy_meV_per_magnetic_atom": 12.6}, {"order": "spins opposed in half of the Eu–Eu pairs at 3.79 Å, none at 3.94 Å and none at 5.20 Å", "energy_meV_per_magnetic_atom": 14.0}, {"order": "spins opposed in half of the Eu–Eu pairs at 3.79 Å, none at 3.94 Å and all at 5.20 Å", "energy_meV_per_magnetic_atom": 16.4}, {"order": "spins opposed in all of the Eu–Eu pairs at 3.79 Å, none at 3.94 Å and none at 5.20 Å", "energy_meV_per_magnetic_atom": 25}]}, "ground_state": {"method": "r²SCAN", "program": "dft", "energy_above_hull_meV_per_atom": 0}, "notes_on_the_results": {"notes": ["By their coarse meshes of k-points, the list's energies can be several meV off.", "This is the lowest state found from 11 collinear starts. The list's distances and energies, per Eu, are from rougher runs with fewer k-points, on the structure relaxed from parallel spins. With the two compared states relaxed and with the full k-points, the best other state of short period lies 14.9 meV per Eu higher. An order that turns over less often, as with two layers up and two down, lies closer to parallel spins, at +12.4 meV per Eu with the full k-points, but isn't counted as the best other state. At least one more order whose period is longer than the shortest in its direction lies closer too, and isn't counted either. The list leaves out further states, from +18.7 up.", "It is a half-metal, with its gap in the minority spin. r²SCAN puts europium's filled 4f states too high, which often closes a gap, and then makes its magnetic order and spin polarisation unreliable. In that functional the crystal's electrons nearly fill whole bands, so the real one may well be a semiconductor."]}}